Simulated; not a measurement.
{"material": "amorphous Sn₅₃Zn₄₇ oxide", "family": "amorphous oxide semiconductors", "design": {"base": "Zn", "second": "Sn", "second_percent": 53, "third": null, "third_percent": 0, "fourth": null, "fourth_percent": 0}, "nominal_atomic_percent": {"O": 60.47, "Sn": 20.95, "Zn": 18.58}, "method": "One cell of this glass, which learned potentials quenched from the melt and DFT then relaxed. One cell's values scatter about the glass's. Springs kept the hot anions from pairing. So fast a quench leaves more disorder than a real glass has, and the composition may really crystallise or unmix. VASP then calculated the cells in r²SCAN+rVV10 at one k-point, without spin. A cell counts as relaxed if no force is over 0.15 eV/Å. A learned potential proposes how the ions follow a strain or a field, and directions in which it slides are pinned. That can leave one cell's modulus a fifth too high. The moduli are Voigt's averages, an upper bound. Neighbours are counted within 1.32 times the cation's usual distance to its three nearest anions, and their means are over the cations. The mean bond length averages each kind of bond's median. The formation energy is from the elements' crystals and molecules, whose runs had their own cutoff and k-meshes, with no correction. The electrons' responses are plain r²SCAN's. ε∞ is from our DFT code, by perturbation theory on a 3×3×3 mesh, with the cells as VASP had relaxed them. The ions' part of κ is VASP's, with Born charges from a finite field at one k-point. The spectrum is VASP's, of independent electrons on a 3×3×3 mesh, with the empty bands raised by HSE06's shift. Tauc's line is fitted where α is 30,000 to 200,000 per cm, and no gap is given where it ends well below the cells' lowest transitions. The index is at 633 nm, from our DFT code's ε∞, with that spectrum's dispersion.", "check_against_measurements": {"summary": "Against measurements on dense films and bulk glasses of oxides and oxynitrides, this method's mean error, and its root-mean-square error in a change, were: density 1% low and 5% (45 cases); Young's modulus 18% low and 21% (29 cases); index 1% high and 3% (34 cases); dielectric constant κ 3% low and 37% (76 cases); Tauc gap 13% low and 23% (31 cases, and 1 with no value). Over amorphous materials of all sorts, they were 1% high and 2% for 50 bond lengths, and 1% high and 13% for 53 coordination numbers. No formation energy or thermal conductivity was compared. Those cases had ε∞ from VASP's finite field at one k-point, so the index and κ with our DFT code's ε∞ haven't been compared with measurements.", "properties": {"density": {"bar": "met", "least_change_taken_as_resolved": "12%"}, "Young's modulus": {"bar": "missed, with an error in a change of 21% (23% among films), against a bar of 11% and 64% for predicting no change", "least_change_taken_as_resolved": "26%"}, "refractive index": {"bar": "missed, with an error in a change of 4.1% among films, against a bar of 3.5% and 19% for predicting no change", "least_change_taken_as_resolved": "7%"}, "dielectric constant κ": {"bar": "missed, with an error in a change of 37% (45% among films), against a bar of 15% and 90% for predicting no change", "least_change_taken_as_resolved": "57%"}, "mean bond length": {"bar": "missed, with an error in a change of 2.7% among films, against a bar of 2% and 22% for predicting no change", "least_change_taken_as_resolved": "4%"}, "mean coordination number": {"bar": "missed, with an error in a change of 13% (15% among films), against a bar of 10% and 69% for predicting no change", "least_change_taken_as_resolved": "17%"}}}, "atoms_in_the_cell": {"O": 61, "Sn": 21, "Zn": 19}, "density_g_per_cm3": 6.177, "youngs_modulus_gpa": 113.019, "mean_coordination": 5.125, "mean_bond_length_angstrom": 2.036, "formation_energy_ev_per_atom": -1.69, "static_dielectric_constant": 15.051, "refractive_index": 2.11, "bulk_modulus_gpa": 113.632, "shear_modulus_gpa": 42.353, "electronic_dielectric_constant": 4.225, "hse06_gap_between_levels_at_gamma_ev": 2.408, "failures": [], "structure_from_the_learned_potential": {"cubic_cell_side_angstrom": 10.874, "positions_angstrom": {"O": [[7.617, 3.965, 4.901], [5.282, 2.73, 5.469], [1.709, 1.973, 7.319], [4.612, 9.733, 0.663], [4.058, 4.65, 3.665], [6.651, 4.621, 10.21], [4.779, 3.262, 8.256], [2.382, 8.562, 10.567], [7.866, 8.622, 6.508], [10.33, 10.292, 5.729], [10.147, 4.04, 4.346], [1.606, 3.365, 2.298], [8.634, 1.798, 3.085], [3.364, 1.074, 2.153], [1.396, 6.255, 0.517], [9.684, 0.434, 0.641], [4.235, 1.168, 9.886], [3.424, 7.804, 6.072], [10.001, 2.613, 9.184], [7.823, 4.196, 7.897], [10.081, 7.845, 8.284], [4.576, 0.213, 4.165], [5.781, 8.989, 3.042], [4.157, 0.756, 6.853], [1.565, 9.887, 2.523], [7.443, 10.818, 4.687], [9.158, 6.124, 5.864], [1.701, 6.771, 8.058], [7.295, 10.411, 1.217], [7.81, 7.742, 0.487], [8.007, 9.5, 9.265], [1.562, 0.554, 10.813], [0.045, 7.352, 2.472], [2.558, 4.461, 6.398], [6.603, 4.392, 2.654], [0.561, 7.206, 5.281], [2.18, 10.044, 5.46], [5.503, 6.668, 1.357], [8.477, 8.184, 3.591], [9.209, 2.01, 6.251], [9.483, 5.574, 10.133], [10.59, 8.557, 0.131], [6.192, 6.724, 4.196], [2.834, 7.571, 3.011], [4.152, 5.985, 8.874], [10.231, 10.858, 8.363], [6.846, 0.546, 7.53], [8.987, 5.737, 2.519], [5.508, 9.466, 6.133], [5.31, 5.456, 6.47], [1.961, 4.024, 9.755], [2.635, 2.279, 4.572], [3.947, 3.848, 0.819], [8.757, 3.293, 1.018], [4.666, 9.351, 8.685], [2.068, 9.962, 8.299], [6.709, 7.06, 8.59], [10.683, 4.546, 7.304], [7.531, 1.894, 9.922], [6.003, 1.75, 1.893], [0.377, 1.09, 3.627]], "Sn": [[3.58, 3.034, 2.62], [3.46, 2.679, 6.547], [1.622, 8.101, 1.514], [5.955, 5.085, 8.383], [3.21, 10.386, 10.144], [10.847, 6.489, 7.065], [8.806, 9.469, 0.249], [8.519, 3.813, 9.89], [5.797, 4.699, 4.603], [3.569, 9.652, 6.948], [5.295, 10.802, 2.239], [9.071, 4.038, 6.231], [9.858, 6.824, 4.054], [6.906, 8.691, 4.711], [5.863, 0.762, 5.697], [9.388, 0.756, 4.644], [6.544, 9.05, 7.974], [3.402, 6.094, 7.017], [8.52, 3.837, 3.014], [7.847, 1.466, 1.085], [2.448, 0.34, 3.862]], "Zn": [[2.441, 6.057, 9.789], [1.642, 4.354, 0.759], [0.822, 3.319, 8.379], [8.437, 7.037, 9.424], [8.683, 1.205, 8.1], [2.08, 8.174, 4.641], [10.858, 0.992, 9.883], [5.822, 1.579, 8.893], [0.799, 8.634, 9.271], [0.82, 0.283, 7.006], [7.309, 6.822, 2.289], [5.827, 8.272, 0.404], [3.577, 2.961, 9.946], [10.18, 6.436, 0.842], [5.639, 4.769, 0.984], [0.849, 3.05, 4.047], [9.457, 9.421, 7.248], [4.649, 7.225, 3.009], [0.576, 0.465, 1.647]]}}, "structure_relaxed_by_dft": {"cubic_cell_side_angstrom": 10.819, "positions_angstrom": {"O": [[7.518, 3.947, 4.896], [5.231, 2.713, 5.456], [1.722, 1.915, 7.326], [4.53, 9.694, 0.675], [3.923, 4.685, 3.743], [6.642, 4.573, 10.193], [4.766, 3.293, 8.251], [2.621, 8.365, 10.521], [7.841, 8.528, 6.529], [10.276, 10.177, 5.664], [10.048, 4.062, 4.295], [1.557, 3.328, 2.306], [8.566, 1.791, 3.088], [3.387, 1.138, 2.17], [1.255, 6.212, 0.506], [9.712, 0.518, 0.621], [4.242, 1.186, 9.801], [3.374, 7.763, 6.057], [9.962, 2.567, 9.087], [7.777, 4.153, 7.858], [10.045, 7.78, 8.282], [4.594, 0.121, 4.125], [5.844, 8.867, 3.0], [4.161, 0.727, 6.846], [1.634, 9.857, 2.487], [7.39, 10.721, 4.674], [9.05, 6.1, 5.848], [1.673, 6.763, 8.032], [7.409, 10.274, 1.256], [8.397, 7.582, 0.5], [8.063, 9.51, 9.225], [1.62, 0.709, 10.803], [10.777, 7.358, 2.445], [2.548, 4.443, 6.509], [6.392, 4.225, 2.671], [0.528, 7.167, 5.234], [2.187, 10.004, 5.463], [5.478, 6.806, 1.116], [8.429, 8.22, 3.622], [9.152, 1.975, 6.193], [9.541, 5.438, 10.0], [0.064, 8.868, 0.095], [6.068, 6.686, 4.196], [2.794, 7.488, 2.939], [4.154, 6.089, 8.965], [10.254, 10.794, 8.289], [6.823, 0.514, 7.505], [8.753, 5.745, 2.544], [5.484, 9.38, 6.166], [5.285, 5.476, 6.502], [1.934, 3.971, 9.725], [2.598, 2.272, 4.605], [3.908, 3.934, 0.843], [8.713, 3.292, 1.028], [4.687, 9.155, 8.742], [2.121, 9.912, 8.333], [6.698, 7.033, 8.646], [10.647, 4.505, 7.204], [7.529, 1.847, 9.871], [6.008, 1.663, 1.809], [0.369, 1.065, 3.632]], "Sn": [[3.544, 3.087, 2.628], [3.439, 2.654, 6.556], [1.546, 8.063, 1.465], [5.958, 5.074, 8.386], [3.168, 10.416, 10.183], [10.761, 6.45, 7.007], [8.943, 9.459, 0.205], [8.5, 3.748, 9.837], [5.707, 4.703, 4.605], [3.571, 9.584, 6.955], [5.36, 10.659, 2.188], [9.002, 4.004, 6.185], [9.74, 6.771, 4.017], [6.836, 8.573, 4.762], [5.839, 0.75, 5.666], [9.324, 0.705, 4.605], [6.572, 9.028, 8.004], [3.4, 6.092, 7.055], [8.363, 3.835, 2.996], [7.863, 1.422, 1.088], [2.483, 0.348, 3.845]], "Zn": [[2.305, 5.943, 9.74], [1.538, 4.32, 0.777], [0.822, 3.305, 8.314], [8.47, 6.941, 9.381], [8.677, 1.176, 8.06], [2.06, 8.121, 4.579], [0.064, 0.989, 9.789], [5.835, 1.608, 8.861], [0.917, 8.528, 9.165], [0.832, 0.262, 6.886], [7.216, 7.377, 2.046], [4.67, 7.828, 10.502], [3.588, 2.966, 9.966], [9.96, 6.295, 0.91], [5.636, 4.856, 1.0], [0.787, 3.025, 4.043], [9.44, 9.357, 7.231], [4.623, 7.18, 2.873], [0.606, 0.529, 1.67]]}}, "run_times": ["melt and quench on the learned potential PET-MAD-S 1.6, 6 runs (99 to 101 atoms): 5,002 to 11,891 s each on 4 vCPUs (AMD EPYC, Intel Xeon).", "r²SCAN response to a field in our DFT code, 4 runs (99 to 101 atoms): 26 to 30 s each on one H100."]}